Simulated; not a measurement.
{"reaction": "Mo(acac)3 + NH3 → Mo(NH2)(acac)2 + Hacac", "what": "Exchange of acac in tris(acetylacetonato)molybdenum with NH3, in the gas", "ligands": {"acac": "acetylacetonato", "NH2": "amido"}, "about": "Each species is calculated as one uncharged molecule in vacuum, in its lowest form found, whatever its form in a real solid, liquid or vapour. Molecules are chosen to fill series, and some have never been made.", "series": ["Exchange of acac in M(acac)3 with NH3, in the gas", "Exchange of X in MoX3 with NH3, in the gas"], "method": {"program": "The DFT code, in Gaussian basis sets, with all electrons and scalar relativity (X2C).", "structures": "Shapes, conformers and spins were searched with the learned potential OrbMol-v2. The lowest few of each spin were then relaxed in PBE0-D3(BJ), which also gave the harmonic vibrations. That used x2c-TZVPPall on C and H, and the energies' basis on other atoms.", "energies": "Single points on those structures, each with a search for lower electronic states, in x2c-TZVPPall (quadruple zeta from K on) with added diffuse functions, and with no counterpoise correction. Open shells are unrestricted, and so is a singlet where that lowers it. Each species has the spin that is lowest in ωB97M-V, which is the main method. ωB97M(2) is a double hybrid. Its second-order term can fail badly for a partly filled d shell, above all in the first row.", "thermal_terms": "An ideal gas at 1 bar, of rigid rotors with PBE0-D3(BJ)'s unscaled harmonic vibrations. The entropy of modes under about 100 cm⁻¹ is damped by Grimme's formula. Only one conformer counts, so entropies and free energies of floppy molecules are rough. All the methods share these terms, and the spin–orbit shift.", "charges_and_bond_orders": "Intrinsic charges and spin populations come from the DFT code's own form of intrinsic atomic orbitals, and bond orders are Wiberg–Mayer indices in similar orbitals.", "spin_orbit_coupling": "Its shift is that of self-consistent two-component PBE0, in a triple-zeta basis with spin–orbit core potentials on heavy atoms. A light degenerate radical has its first-order lowering instead, and a free F, Cl or Br atom has its hydride's shift plus that lowering (an atom's from the DFT code's built-in PBE atom)."}, "check_against_measurements": "This reaction counts as unchecked, as the check had too few cases like it. On 30 measured exchange enthalpies (nearly all the mean, per ligand, of replacing all of a centre's halides, methyls or hydrides with HF or water), ωB97M-V is off by a mean of 5 kJ/mol (11%), and passes the marks that were set beforehand.", "check_of_the_search": "Of 139 random reactions that were searched again, with 2.5 times the effort and other random starts, 0 of 263 species and 2 of 32 saddles came out over 4 kJ/mol lower. The largest fall in a barrier was 41 kJ/mol (13%). The reaction enthalpies moved by a mean of 0.1 kJ/mol (0.04%). That leaves out 1 whose repeat hadn't ended.", "products_less_reactants": {"enthalpy_at_298_K_kJ_per_mol": {"ωB97M-V": 163.1, "PBE0-D3(BJ)": 150.8, "r²SCAN-D4": 162.4, "ωB97M(2)": 166.1}, "agreement": "The 4 values agree on its sign. They span 15 kJ/mol, or 9% of ωB97M-V's.", "its_parts_kJ_per_mol": {"ωB97M-V electronic energy": 165.4, "spin–orbit shift": -0.1, "PBE0-D3(BJ) zero-point energy": 1.8, "heating to 298 K": -4.0}, "PBE0-D3(BJ)_entropy_at_298_K_J_per_mol_K": 66, "ωB97M-V_Gibbs_energy_at_1_bar_kJ_per_mol": {"298 K": 144, "500 K": 129, "700 K": 114}, "D3(BJ)_dispersion's_part_of_PBE0's_value_kJ_per_mol": 6.9}, "barrier": {"path": "One step, in the reactant's spin, in which one molecule of the co-reactant binds to the centre, and passes a hydrogen to the leaving ligand's donor atom. No other mechanism was searched, and one may be faster. Any complex of the two reactants isn't calculated here. Where a Lewis acid meets a base such as NH3 or H2O, the barrier from their complex can be higher by 100 kJ/mol or more.", "search": "It's the lowest found in 32 tries with the learned potential OrbMol-v2, refined in PBE0-D3(BJ). Only the potential's own saddle, which lies close by, was followed downhill to both sides.", "check_against_measurements": "This kind of step is unchecked, as the check had no such case. A check on 9 measured activation energies (of β-hydride elimination from alkyls of B, Al and Ga, and of the decay of SiH4, Si2H6 and GeH4) missed its marks, as only 5 gave a saddle in PBE0. With ωB97M-V added for such saddles, 9 of the same cases give one, and ωB97M-V is off by a mean of 10 kJ/mol (6.3%), and most on Si2H6, whose saddle lies under its products. Its changes between like molecules are 83% off, and too few are clear for a verdict.", "notes": ["In enthalpy the saddle lies below the separate products, so parting those takes more than this barrier."], "from_the_separate_reactants_to_the_saddle_without_tunnelling": {"enthalpy_at_298_K_kJ_per_mol": {"ωB97M-V": 131.2, "PBE0-D3(BJ)": 124.3, "r²SCAN-D4": 136.3, "ωB97M(2)": 136.6}, "agreement": "The 4 values agree on its sign. They span 12 kJ/mol, or 9% of ωB97M-V's.", "its_parts_kJ_per_mol": {"ωB97M-V electronic energy": 135.3, "spin–orbit shift": 0.0, "PBE0-D3(BJ) zero-point energy": 0.2, "heating to 298 K": -4.3}, "PBE0-D3(BJ)_entropy_at_298_K_J_per_mol_K": -135, "ωB97M-V_Gibbs_energy_at_1_bar_kJ_per_mol": {"298 K": 171, "500 K": 200, "700 K": 228}, "D3(BJ)_dispersion's_part_of_PBE0's_value_kJ_per_mol": -17.1}, "saddle_in_PBE0-D3(BJ)": {"imaginary_wavenumber_cm⁻¹": 354, "breaking": [{"bond": "N–H", "length_Å": 1.649, "order": 0.22}, {"bond": "Mo–O", "length_Å": 2.247, "order": 0.26}], "forming": [{"bond": "O–H", "length_Å": 1.062, "order": 0.55}, {"bond": "Mo–N", "length_Å": 2.071, "order": 0.68}], "moving_hydrogen's_intrinsic_charge_e": 0.38, "centre's_intrinsic_charge_e": 1.39, "atoms_Å": "Mo 0.000 0.000 0.000; C 2.512 3.414 -0.872; C 1.909 2.055 -1.039; O 1.063 1.735 -0.146; C 2.297 1.257 -2.119; C 1.827 -0.031 -2.395; C 2.358 -0.771 -3.583; O 0.963 -0.658 -1.709; H 3.230 3.649 -1.655; H 1.716 4.161 -0.873; H 3.003 3.471 0.101; H 3.033 1.669 -2.794; H 3.081 -0.189 -4.148; H 1.526 -1.049 -4.233; H 2.824 -1.699 -3.245; C 2.823 -1.445 3.078; C 1.610 -0.789 2.491; O 1.552 -0.785 1.227; C 0.647 -0.245 3.351; C -0.530 0.401 2.961; C -1.452 0.941 4.012; O -0.915 0.586 1.767; H 2.866 -2.484 2.741; H 3.718 -0.949 2.696; H 2.830 -1.419 4.165; H 0.835 -0.323 4.412; H -1.569 2.016 3.864; H -1.091 0.751 5.021; H -2.439 0.491 3.887; C -0.043 -3.668 0.502; C -1.164 -3.104 -0.293; O -1.340 -1.802 -0.079; C -1.928 -3.845 -1.125; C -3.037 -3.333 -1.912; C -3.776 -4.346 -2.748; O -3.370 -2.159 -1.913; H 0.892 -3.174 0.224; H 0.051 -4.741 0.347; H -0.205 -3.467 1.563; H -1.696 -4.899 -1.194; H -4.570 -3.856 -3.306; H -3.089 -4.841 -3.439; H -4.202 -5.124 -2.109; N -1.716 0.396 -1.090; H -1.931 -1.197 -0.722; H -1.686 0.558 -2.088; H -2.412 1.016 -0.695"}}, "repeat_with_ωB97M-V's_structures": {"barrier": {"enthalpy_at_298_K_kJ_per_mol": {"ωB97M-V": 128.3, "PBE0-D3(BJ)": 121.3, "r²SCAN-D4": 132.7, "ωB97M(2)": 133.0}, "change_from_the_first_kJ_per_mol": {"ωB97M-V electronic energy": 0.3, "zero-point energy": -3.7}}}, "rates": {"method": "Transition-state theory for this one path, with no tunnelling or recrossing, for a free precursor molecule in 100 Pa of the co-reactant. It's capped where the step or its reverse would outrun the collisions of hard spheres 5 Å across. Where the two bind by over about 90 kJ/mol, most of the precursor can be held as their complex, and reacts more slowly than this. It's the forward rate alone, in the high-pressure limit, so a small molecule at a reactor's pressure can be far slower, and a surface far faster. The rates aren't checked against measurements, and an error of 10 kJ/mol changes one 8-fold at 300 °C. The methods share their entropies, whose error can be tenfold too, and isn't in the spread.", "200 °C": {"log10_of_the_rate_per_s": {"ωB97M-V": -11.7, "PBE0-D3(BJ)": -10.9, "r²SCAN-D4": -12.2, "ωB97M(2)": -12.2}, "spread_across_methods_in_powers_of_ten": 1.4, "in_ωB97M-V": {"set_by": "the saddle", "ΔH_kJ_per_mol": 132, "log10_of_the_prefactor_of_exp(−ΔH/RT)_per_s": 2.9}}, "300 °C": {"log10_of_the_rate_per_s": {"ωB97M-V": -9.1, "PBE0-D3(BJ)": -8.5, "r²SCAN-D4": -9.6, "ωB97M(2)": -9.6}, "spread_across_methods_in_powers_of_ten": 1.1, "in_ωB97M-V": {"set_by": "the saddle", "ΔH_kJ_per_mol": 132, "log10_of_the_prefactor_of_exp(−ΔH/RT)_per_s": 3.0}}, "400 °C": {"log10_of_the_rate_per_s": {"ωB97M-V": -7.3, "PBE0-D3(BJ)": -6.7, "r²SCAN-D4": -7.7, "ωB97M(2)": -7.7}, "spread_across_methods_in_powers_of_ten": 1.0, "in_ωB97M-V": {"set_by": "the saddle", "ΔH_kJ_per_mol": 133, "log10_of_the_prefactor_of_exp(−ΔH/RT)_per_s": 3.0}}}, "species": [{"species": "Mo(acac)3", "name": "tris(acetylacetonato)molybdenum", "formula": "C15H21MoO6", "spin": "quartet", "⟨S²⟩_in_ωB97M-V": 3.759, "spins_tried": ["doublet", "quartet"], "electronic_energies_of_other_low_spins_over_this_one_kJ_per_mol": {"broken-symmetry doublet (a mixture of spins, with ⟨S²⟩ = 1.67 in ωB97M-V)": {"ωB97M-V": 63.3, "PBE0-D3(BJ)": 57.9, "r²SCAN-D4": 50.7, "ωB97M(2)": 60.3}}, "starts_relaxed": {"by the learned potential": 38, "by DFT, until clearly higher": 2}, "in_PBE0-D3(BJ)": {"bonds_to_the_centre": [{"ligand": "acac", "count": 3, "binds": "by 2 of its 2 possible donor atoms", "distances_Å": {"Mo–O": [2.068, 2.068]}, "sum_of_those_bonds'_orders": 0.9, "ligand's_intrinsic_charge_e": -0.48}], "angles_degrees": {"O–Mo–O": [88, 89, 90, 91, 92, 178, 179]}, "centre's_charge_e": {"intrinsic": 1.44, "Bader": 2.11}, "centre's_intrinsic_spin_population": 2.67, "dipole_moment_D": 0.03, "highest_filled_level_eV": -4.91, "orbital_gap_eV": 3.21, "zero_point_energy_kJ_per_mol": 890.7, "entropy_at_298_K_J_per_mol_K": 716, "strongest_harmonic_infrared_bands_[cm⁻¹,km/mol]": [[1446, 515], [1473, 208], [1501, 255], [1573, 1087], [1623, 1403]], "atoms_Å": "Mo 0.000 0.000 0.000; C 1.101 3.856 -1.705; C 1.075 2.369 -1.524; O 0.347 1.957 -0.572; C 1.825 1.562 -2.385; C 1.889 0.166 -2.345; C 2.753 -0.558 -3.331; O 1.268 -0.579 -1.528; H 1.759 4.167 -2.513; H 0.087 4.206 -1.909; H 1.421 4.326 -0.773; H 2.405 2.060 -3.147; H 3.245 0.116 -4.028; H 2.143 -1.275 -3.884; H 3.508 -1.131 -2.788; C 2.849 0.401 3.272; C 1.532 0.440 2.559; O 1.576 0.120 1.333; C 0.382 0.809 3.264; C -0.910 0.881 2.736; C -2.041 1.312 3.618; O -1.236 0.612 1.541; H 3.252 -0.612 3.218; H 3.555 1.055 2.757; H 2.768 0.703 4.314; H 0.503 1.063 4.307; H -2.493 2.215 3.201; H -1.722 1.507 4.640; H -2.812 0.539 3.617; C -1.250 -4.123 0.649; C -1.262 -2.737 0.082; O -0.357 -1.968 0.525; C -2.231 -2.393 -0.865; C -2.357 -1.148 -1.489; C -3.460 -0.931 -2.479; O -1.606 -0.145 -1.294; H -0.294 -4.595 0.412; H -2.060 -4.739 0.265; H -1.318 -4.067 1.737; H -2.944 -3.156 -1.140; H -3.031 -0.609 -3.429; H -4.062 -1.824 -2.636; H -4.101 -0.121 -2.125"}}, {"species": "NH3", "name": "ammonia", "formula": "H3N", "smiles": "N", "spin": "singlet"}, {"species": "Mo(NH2)(acac)2", "name": "bis(acetylacetonato)(amido)molybdenum", "formula": "C10H16MoNO4", "spin": "quartet", "⟨S²⟩_in_ωB97M-V": 3.763, "spins_tried": ["doublet", "quartet"], "electronic_energies_of_other_low_spins_over_this_one_kJ_per_mol": {"doublet": {"ωB97M-V": 33.1, "PBE0-D3(BJ)": 16.1, "r²SCAN-D4": 4.6, "ωB97M(2)": 15.1}}, "starts_relaxed": {"by the learned potential": 66, "by DFT, until clearly higher": 3}, "in_PBE0-D3(BJ)": {"bonds_to_the_centre": [{"ligand": "NH2", "count": 1, "distances_Å": {"Mo–N": 1.956}, "bond_order": 1.02, "relaxed_force_constant_N_per_m": 326, "ligand's_intrinsic_charge_e": -0.35}, {"ligand": "acac", "count": 2, "binds": "by 2 of its 2 possible donor atoms", "distances_Å": {"Mo–O": [2.072, 2.084]}, "sum_of_those_bonds'_orders": 0.88, "ligand's_intrinsic_charge_e": -0.49}], "angles_degrees": {"N–Mo–O": [91, 139], "O–Mo–O": [82, 87, 91, 178]}, "centre's_charge_e": {"intrinsic": 1.33, "Bader": 1.94}, "centre's_intrinsic_spin_population": 2.79, "dipole_moment_D": 2.33, "highest_filled_level_eV": -4.75, "orbital_gap_eV": 3.08, "zero_point_energy_kJ_per_mol": 660.2, "entropy_at_298_K_J_per_mol_K": 607, "strongest_harmonic_infrared_bands_[cm⁻¹,km/mol]": [[637, 171], [1442, 415], [1572, 734], [1620, 626], [1634, 212]], "atoms_Å": "Mo 0.000 0.000 0.000; N -0.540 0.788 -1.707; H -0.037 0.687 -2.578; H -1.364 1.357 -1.848; C 1.901 1.114 3.774; C 0.823 0.979 2.743; O 1.193 0.469 1.643; C -0.471 1.417 3.042; C -1.562 1.406 2.168; C -2.875 1.960 2.628; O -1.551 0.965 0.979; H 1.537 1.540 4.706; H 2.335 0.131 3.966; H 2.699 1.744 3.376; H -0.634 1.829 4.028; H -2.837 2.328 3.651; H -3.174 2.771 1.961; H -3.636 1.182 2.548; C 3.282 -2.517 -1.379; C 2.065 -2.118 -0.604; O 1.573 -0.990 -0.913; C 1.562 -2.983 0.373; C 0.418 -2.768 1.147; C -0.027 -3.825 2.111; O -0.319 -1.737 1.108; H 3.053 -2.493 -2.446; H 4.070 -1.781 -1.204; H 3.645 -3.505 -1.107; H 2.089 -3.914 0.523; H 0.650 -4.676 2.138; H -1.026 -4.165 1.832; H -0.104 -3.387 3.108"}}, {"species": "Hacac", "name": "acetylacetone (enol)", "formula": "C5H8O2", "smiles": "CC(=O)/C=C(/C)O", "spin": "singlet"}], "run_times": ["search over shapes, conformers and spins, with the learned potential OrbMol-v2, 4 runs (4 to 43 atoms): 11 to 665 s each on 4 vCPUs (AMD EPYC).", "PBE0-D3(BJ) relaxations and vibrations, in the DFT code (43 atoms): 1,799 s on 32 vCPUs (AMD EPYC).", "single points in four functionals, with PBE0's charges and bond orders, in the DFT code, 5 runs (43 to 47 atoms): 235 to 494 s each on 32 vCPUs (AMD EPYC, Intel Xeon).", "PBE0-D3(BJ) relaxations and vibrations, in the DFT code, 2 runs (4 to 15 atoms): 7 to 47 s each on 4 vCPUs (AMD EPYC).", "single points in four functionals, with PBE0's charges and bond orders, in the DFT code, 3 runs (4 to 15 atoms): 7 to 66 s each on 4 vCPUs (AMD EPYC).", "PBE0-D3(BJ) relaxations and vibrations, in the DFT code (32 atoms): 1,450 s on 16 vCPUs (AMD EPYC).", "single points in four functionals, with PBE0's charges and bond orders, in the DFT code, 2 runs (32 atoms): 254 to 335 s each on 16 vCPUs (AMD EPYC).", "PBE0 single points without and with spin–orbit coupling, in the DFT code, 3 runs (32 to 47 atoms): 165 to 326 s each on 16 vCPUs (AMD EPYC).", "PBE0 single points without and with spin–orbit coupling, in the DFT code, 2 runs (4 to 15 atoms): 3 to 7 s each on 4 vCPUs (AMD EPYC).", "search for the saddle point, with the learned potential OrbMol-v2 (47 atoms): 1,418 s on 4 vCPUs (AMD EPYC).", "PBE0-D3(BJ) saddle search and vibrations, in the DFT code (47 atoms): 717 s on 32 vCPUs (AMD EPYC).", "ωB97M-V saddle search, relaxations and vibrations, in the DFT code (47 atoms): 169 s on one H100."]}